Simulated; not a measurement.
{"formula": "Tl2Cd2(SO4)3", "space_group": "P2_12_12_1", "property": "band gap", "method": {"name": "HSE06, without phonons or spin–orbit coupling, but for the values that name the coupling", "program": "dft", "known_error": "In our tests on 56 compounds of Tl, Pb or Bi, HSE06 without spin–orbit coupling missed the measured gap by 0.5 eV on average, and was usually too wide."}, "notes": ["HSE06's band edges were sought on its k-mesh, at points where the ground state's bands lie at or near their edges, and where its own levels pointed to a narrower gap. So a place that symmetry doesn't fix is usually taken from those bands, and is only rough.", "The change that spin–orbit coupling makes to the gap is from HSE06 made self-consistent with it.", "HSE06's band edges weren't searched for again with the coupling, so its gap with that may really be narrower.", "In our tests on 16 gaps under 4 eV, HSE06 with the coupling was 0.2 eV narrower than measured on average, and it can be 1 eV narrower in an ionic crystal.", "Coordinates of k are in the reciprocal axes of the conventional cell."], "caution": "The crystal's structure or ground state is in some doubt; see the notes after the results.", "structure": {"cell": {"a": 10.342, "b": 10.356, "c": 10.456}, "sites": [["Tl", "4a", 0.059, 0.0373, 0.0519], ["Tl", "4a", 0.1872, 0.3292, 0.6828], ["Cd", "4a", 0.0775, 0.8972, 0.4043], ["Cd", "4a", 0.1682, 0.6856, 0.8414], ["S", "4a", 0.0265, 0.2134, 0.3732], ["S", "4a", 0.1332, 0.994, 0.7119], ["S", "4a", 0.2402, 0.381, 0.0074], ["O", "4a", 0.0067, 0.582, 0.1742], ["O", "4a", 0.0244, 0.3063, 0.2666], ["O", "4a", 0.0269, 0.0866, 0.6928], ["O", "4a", 0.0698, 0.7541, 0.0299], ["O", "4a", 0.0865, 0.8849, 0.7916], ["O", "4a", 0.1074, 0.3292, 0.9941], ["O", "4a", 0.1581, 0.2119, 0.4301], ["O", "4a", 0.171, 0.6991, 0.4291], ["O", "4a", 0.1798, 0.9436, 0.587], ["O", "4a", 0.2167, 0.6162, 0.6419], ["O", "4a", 0.2421, 0.0605, 0.7753], ["O", "4a", 0.2473, 0.515, 0.957]], "relaxed_in": "r²SCAN", "starting_structure": "a measured one from the Crystallography Open Database"}, "values": {"band_gap_eV": 5.99, "gap_type": "indirect, but nearly direct", "valence_top_at": "zone-boundary point k = (0.5, 0, 0)", "conduction_bottom_at": "zone-boundary point k = (0.5, 0.5, 0.5)", "least_direct_gap_eV": 6.02, "least_direct_gap_at": "near k = (0.22, 0, 0)", "band_gap_with_spin_orbit_eV": 5.8, "gap_type_with_spin_orbit": "indirect", "least_direct_gap_with_spin_orbit_eV": 5.89}, "ground_state": {"method": "r²SCAN", "program": "dft", "energy_above_hull_meV_per_atom": 0, "band_gap_eV": 5.04, "band_gap_with_spin_orbit_eV": 4.9, "magnetic_order": "none"}, "notes_on_the_results": {"notes": ["The remaining notes are on the crystal's structure and ground state.", "The ground state's band edges weren't searched for again with spin–orbit coupling, so its gap with that may be too wide."]}, "run_times": {"this_property": ["HSE06 single point with band energies, 2 runs (76 atoms, 4 k-points): 2.2 min (bands at 6 k-points) and 2.2 min (bands at 5 k-points) on 32 vCPUs (Intel Xeon).", "HSE06+SOC single point with band energies (76 atoms, 4 k-points, bands at 5 k-points): 25 min on 32 vCPUs (Intel Xeon).", "Together these used 16 vCPU-hours."]}}